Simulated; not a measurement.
{"formula": "Pb2(VO)3(SeO3)5", "space_group": "Pnma", "property": "the band gap in LAK, TASK, mTASK or HLE17, semilocal stand-ins for a hybrid", "method": {"name": "a meta-GGA made for gaps, starting from the crystal as relaxed in r²SCAN+U (U = 1 eV on V)", "program": "VASP 6.6.1", "settings": {"functional": "HLE17"}, "run_in": "HLE17", "in_general": "Each meta-GGA is self-consistent on the ground state's structure and magnetic order, without spin–orbit coupling. Against measured gaps, our mean signed errors for s–p semiconductors and for insulators over 4.5 eV were: TASK +0.1 and −0.5 eV, mTASK +0.4 and +0.5, LAK −0.2 and −2.4, HLE17 −0.3 and −1.7, and r²SCAN −0.6 and −2.5. All were low for oxides with empty d shells, and TASK averaged −0.7 in oxides and fluorides. VASP gives the levels, and our own scripts find the band edges. Any check in GPAW calls Libxc through a wrapper of our own for LAK and HLE17, and makes some of its PAW files afresh.", "caveats": ["HLE17's authors scaled its exchange and correlation empirically, partly to match semiconductors' measured band gaps, and this crystal may have been among those used."]}, "values": {"band_gap_in_HLE17_in_eV": 2.13, "excess_of_the_least_direct_gap_over_the_band_gap_in_HLE17_in_eV": 0}, "structure": {"cell": {"a": 17.003, "b": 10.741, "c": 9.064}, "sites": [["Pb", "4c", 0.1908, 0.25, 0.1215], ["Pb", "4c", 0.2824, 0.25, 0.6416], ["V", "4c", 0.4776, 0.25, 0.5206], ["V", "8d", 0.1575, 0.5068, 0.4697], ["Se", "4c", 0.0616, 0.25, 0.601], ["Se", "8d", 0.0462, 0.0195, 0.1831], ["Se", "8d", 0.1862, 0.5205, 0.824], ["O", "4c", 0.04, 0.25, 0.7796], ["O", "4c", 0.4292, 0.25, 0.3681], ["O", "8d", 0.0573, 0.1159, 0.0324], ["O", "8d", 0.085, 0.6012, 0.4588], ["O", "8d", 0.0901, 0.6127, 0.1169], ["O", "8d", 0.1211, 0.0855, 0.2825], ["O", "8d", 0.1298, 0.1299, 0.603], ["O", "8d", 0.215, 0.5656, 0.649], ["O", "8d", 0.2423, 0.6227, 0.919], ["O", "8d", 0.2492, 0.6014, 0.3612]], "relaxed_in": "r²SCAN+U (U = 1 eV on V)", "starting_structure": "a measured one from the Crystallography Open Database"}, "notes_on_the_results": {"notes": ["Band gap in HLE17, by VASP, on the structure and in the magnetic order that r²SCAN+U gave: 2.13 eV, direct, at Γ. It has no U, but was started by a run in r²SCAN with one, in the ground state's filling of the d orbitals, and kept that filling.", "Band gap in r²SCAN+U itself, by our DFT code in the ground state: 2.36 eV, direct, at Γ.", "Moments within atomic spheres in HLE17: V 0.82 μB (r²SCAN+U has 0.72), O 0.00 to 0.20 μB (r²SCAN+U has 0.00 to 0.13)."]}, "run_times": {"this_calculation": ["VASP, HLE17 ground state and band-edge search, including its r²SCAN+U start (112 atoms, 8 k-points, spin-polarised): 12 h on 60 vCPUs (AMD EPYC)."]}}